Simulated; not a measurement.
{"formula": "MgReF6", "space_group": "R-3", "property": "Bader charges", "method": {"name": "r²SCAN, with Bader's analysis of the density", "program": "our DFT code", "known_error": "In our tests on over 100 crystals, our DFT code's and VASP's mean charges of an element differed by 0.01 e in the median, and by about 0.3 e at most, in perchlorates, where our DFT code's match a calculation with all the electrons."}, "notes": ["A Bader charge is not an oxidation state: in a salt it's usually smaller, and in an alloy it also counts how the atoms share the space.", "Our own script averages the atoms' charges, and gives any maximum of the density on a bond between two like atoms of a non-metal or metalloid to those atoms.", "The values leave out spin–orbit coupling.", "The remaining notes are on the crystal's structure and ground state.", "With spin–orbit coupling a gap in r²SCAN is usually too narrow, so it needn't be nearer the real one than the gap without.", "The magnetic orders were compared without spin–orbit coupling, which is strong on Re, and can change which is lowest.", "r²SCAN can choose the wrong magnetic order, or give one to a crystal that really has none."], "caution": "The crystal's structure or ground state is in some doubt; see the notes after the results.", "values": {"mean_charges_e": {"Mg": 1.81, "Re": 2.59, "F": -0.73}, "mean_basin_volumes_Å3": {"Mg": 4.5, "Re": 11.6, "F": 14.8}}, "structure": {"cell": {"a": 5.15, "c": 13.721}, "sites": [["Mg", "3a", 0, 0, 0], ["Re", "3b", 0, 0, 0.5], ["F", "18f", 0.0021, 0.3847, 0.2496]], "relaxed_in": "r²SCAN", "starting_structure": "a calculated one, made by putting other elements into a structure from the Materials Project or the Crystallography Open Database and relaxing it with the learned potential PET-OMat"}, "ground_state": {"method": "r²SCAN", "program": "our DFT code", "energy_above_hull_meV_per_atom": 0, "magnetic_order": "ferromagnetic", "kind_of_order_is_decided_in_this_method": false}, "notes_on_the_results": {"notes": ["The remaining notes are on the crystal's structure and ground state.", "The magnetic order is undecided, since the lowest states are too close to rank with confidence.", "The gap depends on the order: in r²SCAN and on the same k-points, another state, with opposed spins and no net moment, has a gap that is 0.08 eV wider.", "Without a U, the gap in r²SCAN of a compound with moments on an open d shell can be several times too narrow."]}, "run_times": {"this_property": ["Our DFT code, r²SCAN single point with Bader charges (8 atoms, 392 k-points, spin-polarised): 15 s on 4 vCPUs (AMD EPYC)."]}}